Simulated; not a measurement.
{"formula": "SrHfO3", "space_group": "Pnma", "property": "the gap and the moments in a hybrid functional", "method": {"name": "a hybrid functional, starting from the crystal as relaxed in r²SCAN", "program": "dft", "settings": {"hybrid": "B3LYP"}, "run_in": "B3LYP", "as_run": ["The DFT code calculated the crystal as relaxed in r²SCAN, with no atom moved, in B3LYP, which has 20% exact exchange at every range, with parameters fitted to molecules."], "in_general": "Bands and any moments are made self-consistent in the hybrid from the ground state's magnetic order, with atoms held and without spin–orbit coupling. The less a crystal screens, the more exact exchange it needs. In our tests against 125 nonmagnetic solids' measured gaps, HSE06 was mostly nearer where PBE0 gave under 5 eV, which averaged 0.5 too wide. PBE0 was nearer above. Beyond 6.5 eV both fell short. The DFT code gives the levels and the moments, and our own scripts find the band edges among them."}, "notes": ["The DFT code calculated the crystal as relaxed in r²SCAN, with no atom moved, in B3LYP, which has 20% exact exchange at every range, with parameters fitted to molecules."], "structure": {"cell": {"a": 5.798, "b": 8.164, "c": 5.768}, "sites": [["Sr", "4c", 0.0264, 0.25, 0.4943], ["Hf", "4a", 0, 0, 0], ["O", "4c", 0.4849, 0.25, 0.5694], ["O", "8d", 0.2176, 0.5365, 0.7175]], "relaxed_in": "r²SCAN", "starting_structure": "a calculated one from the Materials Project"}, "values": {"band_gap_by_B3LYP_in_eV": 6.18}, "notes_on_the_results": {"notes": ["Band gap (B3LYP): 6.18 eV, direct, at Γ. r²SCAN's own gap is 4.78 eV, and direct."]}, "run_times": {"this_calculation": ["B3LYP single point with band energies (20 atoms, 24 k-points, bands at 5 k-points): 35 s on 16 vCPUs (AMD EPYC)."]}}